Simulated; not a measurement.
{"formula": "ZrPd5In4", "space_group": "P4/mmm", "property": "plasma frequency and Fermi velocity", "method": {"name": "r²SCAN", "program": "The DFT code and BoltzTraP2 26.3.1", "known_error": "In our tests on 28 metals, its plasma frequencies missed the measured ones by 13% in the median and were mostly too high, most of all in the magnets Fe and FeSn, at 1.7 and 2.6 times the measured."}, "notes": ["BoltzTraP2 interpolated the bands from 768 irreducible k-points. The sums over the Fermi surface are at 300 K, without spin–orbit coupling. The plasma frequency is Drude's, unscreened. All electrons are taken to have one mean free path λ, which isn't calculated. Correlations that make electrons heavier are left out."], "values": {"plasma_frequency_eV": 5.17, "rms_fermi_velocity_1e5_m_per_s": 6.93, "resistivity_times_mean_free_path_1e-16_ohm_m2": 13.7, "lowest_plasma_frequency_eV": 3.38, "highest_plasma_frequency_eV": 5.87, "resistivity_times_mean_free_path_along_best_axis_1e-16_ohm_m2": 11.1, "resistivity_times_mean_free_path_along_worst_axis_1e-16_ohm_m2": 25.7}, "structure": {"cell": {"a": 3.346, "c": 15.925}, "sites": [["Zr", "1a", 0, 0, 0], ["Pd", "1d", 0.5, 0.5, 0.5], ["Pd", "2h", 0.5, 0.5, 0.0951], ["Pd", "2h", 0.5, 0.5, 0.3029], ["In", "2g", 0, 0, 0.201], ["In", "2g", 0, 0, 0.4003]], "relaxed_in": "r²SCAN", "starting_structure": "a calculated one from the Alexandria database"}, "ground_state": {"method": "r²SCAN", "program": "dft", "energy_above_hull_meV_per_atom": 68, "magnetic_order": "none"}, "notes_on_the_results": {"notes": ["The plasma frequency is 5.87 eV in the ab plane and 3.38 along c, with a root mean square of 5.17. On their own k-mesh, these sums have 0.38 states per eV and atom at the Fermi level.", "The resistivity times λ is 11.1 × 10⁻¹⁶ Ω m² in the ab plane and 25.7 along c, with a harmonic mean of 13.7."]}, "run_times": {"this_property": ["r²SCAN single point with band energies (10 atoms, 288 k-points, bands at 56 k-points): 33 s on 4 vCPUs (Intel Xeon).", "r²SCAN single point with band energies, 6 runs (10 atoms, 288 k-points): from 11 s (bands at 128 k-points) to 17 s (bands at 304 k-points) on 16 vCPUs, summing to 86 s.", "BoltzTraP2, band interpolation and Boltzmann transport, 4 runs (10 atoms, 6 bands): from 6 s (56 irreducible k-points) to 16 s (768 irreducible k-points) on 4 vCPUs (AMD EPYC), summing to 43 s.", "Together these used 28 vCPU-minutes."]}}